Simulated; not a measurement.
{"formula": "La2BiO2", "space_group": "I4/mmm", "property": "surface energy and work function", "of": {"face": "(1 0 1)", "termination": "half a plane of Bi, with O at 0.98 Å beneath it as cut"}, "method": {"name": "r²SCAN on a slab", "program": "dft", "known_error": "In our r²SCAN tests, work functions were 0.2 eV too low on average and up to 0.7 (37 faces of 16 crystals), and five elements' mean surface energies within 21% of measurement; compounds' are untested."}, "notes": ["The surface stress is rough: in our test on one face of a metal, it went from 0.8 to 1.9 N/m with the mesh and the thickness.", "The cut leaves half of one plane on each side, and a face that ends in a whole plane can have very different values.", "The cut breaks 13.2 La–Bi (3.72 Å), 6.6 La–La (3.77 Å) and 6.6 La–O (2.37 Å) bonds per nm², for the two new faces together.", "The slab is bare and stoichiometric. A learned potential (PET-OMat) chose its cut and starting positions, from which r²SCAN relaxed it. A reconstruction may have been missed, and no other thickness was tried.", "The values leave out spin–orbit coupling."], "structure": {"cell": {"a": 4.078, "c": 14.244}, "sites": [["La", "4e", 0, 0, 0.3352], ["Bi", "2a", 0, 0, 0], ["O", "4d", 0, 0.5, 0.25]], "relaxed_in": "r²SCAN", "starting_structure": "a calculated one from the Materials Project", "slab": {"atoms": 40, "thickness_A": 15.7, "surface_cell": {"a": 7.68, "b": 8.16, "gamma": 74.6}}}, "values": {"surface_energy_J_per_m2": 0.67, "work_function_eV": 3.57, "tensile_surface_stress_averaged_over_directions_N_per_m": 0.4, "outer_atoms_move_out_from_slab_middle_A": {"Bi": -0.69}}, "ground_state": {"method": "r²SCAN", "program": "dft", "energy_above_hull_meV_per_atom": 0, "magnetic_order": "none"}, "notes_on_the_results": {"notes": ["Relaxing forms new Bi–Bi bonds of 3.11 Å."]}, "run_times": {"this_property": ["The learned potential PET-OMat, first guess at the structure, which DFT may not use (5 atoms): 10 s on 4 vCPUs (AMD EPYC).", "The learned potential PET-OMat, screening and relaxations of candidate slabs, 3 runs (at most 112 atoms): from 33 s (1 face) to 3.2 min (12 faces) on 16 vCPUs (AMD EPYC), summing to 4.4 min.", "r²SCAN relaxation in a fixed cell, 3 runs (cell with vacuum): from 72 s (20 atoms, 45 k-points, 7 steps) to 4.7 min (40 atoms, 25 k-points, 4 steps) on 16 vCPUs (AMD EPYC), summing to 7.7 min.", "r²SCAN single point, 5 runs: from 23 s (20 atoms, 98 k-points, cell with vacuum) to 2.0 min (40 atoms, 56 k-points, cell with vacuum) on 16 vCPUs (AMD EPYC), summing to 5.2 min.", "r²SCAN single point (5 atoms, 1,764 k-points): 80 s on 4 vCPUs (AMD EPYC).", "Together these used 4.7 vCPU-hours.", "These runs were for 3 cuts of its faces together."]}}